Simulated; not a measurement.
{"formula": "MnCoSi", "space_group": "Pnma", "property": "Raman spectrum", "method": {"name": "harmonic modes at Γ, from force constants by displacements in r²SCAN", "program": "The DFT code, with our own scripts for the modes and their symmetries", "known_error": "In our tests on 8 metals, half of 23 measured Raman lines were met within 2.1%, but three were 13 to 15% off."}, "notes": ["Only a few kinds of bond are examined in naming a mode's motion, so it may also stretch others.", "The lines' areas aren't calculated.", "Scattering by magnons is left out.", "The k-points can move a metal's low modes far: in our tests a denser mesh raised one by half in one metal, and made a large imaginary one real in another.", "The remaining notes are on the crystal's structure and ground state.", "r²SCAN can give a metal moments that are too large, or that the real one lacks, and can choose the wrong order.", "r²SCAN's large moments on Mn made several metals' volumes over 5% too large in our tests."], "caution": "Some of these results are doubtful; see the notes after them.", "values": {"lines_allowed_by_symmetry": 18, "strongest_line_cm-1": null, "strongest_line_percent_of_area": null, "strongest_line_efficiency_1e-9_per_cm_per_sr": null, "total_efficiency_1e-9_per_cm_per_sr": null, "lines": [{"frequency_cm-1": 117, "symmetry": "Ag", "kinetic_energy_and_motion": "Mn 51%, Co 25%, Si 24%"}, {"frequency_cm-1": 158, "symmetry": "B1g", "kinetic_energy_and_motion": "Mn 71%, Si 17%"}, {"frequency_cm-1": 164, "symmetry": "Ag", "kinetic_energy_and_motion": "Mn 84%"}, {"frequency_cm-1": 183, "symmetry": "B2g", "kinetic_energy_and_motion": "Mn 92%"}, {"frequency_cm-1": 191, "symmetry": "B3g", "kinetic_energy_and_motion": "Co 51%, Mn 37%"}, {"frequency_cm-1": 207, "symmetry": "B3g", "kinetic_energy_and_motion": "Mn 63%, Co 30%"}, {"frequency_cm-1": 219, "symmetry": "Ag", "kinetic_energy_and_motion": "Co 51%, Mn 38%"}, {"frequency_cm-1": 220, "symmetry": "B2g", "kinetic_energy_and_motion": "Mn 92%"}, {"frequency_cm-1": 223, "symmetry": "Ag", "kinetic_energy_and_motion": "Co 77%"}, {"frequency_cm-1": 236, "symmetry": "B1g", "kinetic_energy_and_motion": "Co 73%, Mn 22%"}, {"frequency_cm-1": 253, "symmetry": "B2g", "kinetic_energy_and_motion": "Co 88%"}, {"frequency_cm-1": 272, "symmetry": "B2g", "kinetic_energy_and_motion": "Co 91%"}, {"frequency_cm-1": 353, "symmetry": "Ag", "kinetic_energy_and_motion": "Si 72%, Co 15%; stretches Co–Si"}, {"frequency_cm-1": 356, "symmetry": "B2g", "kinetic_energy_and_motion": "Si 89%; stretches Co–Si"}, {"frequency_cm-1": 414, "symmetry": "B2g", "kinetic_energy_and_motion": "Si 93%; stretches Co–Si"}, {"frequency_cm-1": 419, "symmetry": "Ag", "kinetic_energy_and_motion": "Si 76%, Co 23%; stretches Co–Si"}, {"frequency_cm-1": 435, "symmetry": "B3g", "kinetic_energy_and_motion": "Si 81%, Co 19%; stretches Co–Si"}, {"frequency_cm-1": 440, "symmetry": "B1g", "kinetic_energy_and_motion": "Si 78%; stretches Co–Si"}], "optical_modes_by_where_symmetry_allows_them": {"Raman": "6Ag + 3B1g + 6B2g + 3B3g", "infrared": "5B1u + 2B2u + 5B3u", "neither Raman nor infrared": "3Au"}}, "structure": {"cell": {"a": 5.764, "b": 3.705, "c": 6.743}, "sites": [["Mn", "4c", 0.0165, 0.25, 0.1872], ["Co", "4c", 0.1615, 0.25, 0.5581], ["Si", "4c", 0.2757, 0.25, 0.8784]], "relaxed_in": "r²SCAN", "starting_structure": "a measured one from the Crystallography Open Database"}, "ground_state": {"method": "r²SCAN", "program": "dft", "energy_above_hull_meV_per_atom": 0, "magnetic_order": "ferromagnetic"}, "notes_on_the_results": {"notes": ["In r²SCAN the crystal has no gap, so any laser would be in resonance.", "A separate calculation of its harmonic spectrum, by frozen waves, found no imaginary mode at its own wavevectors."]}, "run_times": {"this_property": ["r²SCAN finite-difference Γ-point phonons with their ground state (12 atoms, 600 k-points, spin-polarised): 27 min on 16 vCPUs (AMD EPYC)."]}}